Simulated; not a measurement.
{"formula": "KNaSO4", "space_group": "P-3m1", "property": "Seebeck coefficient against doping and temperature", "of": {"carriers": "electrons"}, "method": {"name": "Boltzmann equation at a constant relaxation time, on HSE06's bands with spin–orbit coupling, as our own script fitted them to its levels and r²SCAN's", "program": "The DFT code and BoltzTraP2 26.3.1", "known_error": "In our only tests with gaps over 1 eV in r²SCAN, on three oxides and TiCoSb, whose gaps reach 2.2 eV, it fell short of all 14 measured coefficients, typically by a third."}, "notes": ["BoltzTraP2 interpolated the bands from 71 k-points that symmetry leaves distinct, and misses further points near the edges by about 3 meV.", "Each mass is that of one parabolic band with as many electrons and the same conductivity or Seebeck coefficient.", "The values without an axis are for grains of all orientations side by side.", "While one sign of carrier conducts, the coefficient depends on how the relaxation time changes with energy, and not on its length. The second set of values has scattering in proportion to the density of states, which in doped crystals missed measurements by more, nearly always falling short, and sometimes had the wrong sign.", "The highest power factor is sought among the dopings of 10¹⁷ to 10²¹ per cm³ that give the coefficient the carriers' own sign, and leave the Fermi level within 0.5 eV of the gap.", "Doping only moves the Fermi level in the static crystal's bands, which is crude at 10²¹ per cm³. Phonon drag and polarons are left out, and whether the crystal can be so doped or so heated isn't calculated.", "The remaining notes are on the crystal's structure and ground state.", "A real form can lie above another if it is made at high pressure or temperature. DFT can also misrank two forms, as r²SCAN puts rutile above anatase, and hcp Co above bcc.", "The gap in r²SCAN is typically 20 to 30% too narrow, by our tests."], "caution": "Some of these results are doubtful; see the notes after them.", "values": {"net_doping_per_cm3": [1e+18, 1e+19, 1e+20, 1e+21], "seebeck_coefficient_microvolt_per_K": {"300 K": [-413, -222, -73, null], "600 K": [-503, -307, -131, null], "900 K": [-556, -360, -174, null]}, "seebeck_coefficient_with_scattering_by_density_of_states_microvolt_per_K": {"300 K": [-363, -178, -49, null], "600 K": [-455, -261, -95, null], "900 K": [-507, -311, -131, null]}, "seebeck_coefficient_by_axis_microvolt_per_K": {"a": {"300 K": [-413, -222, -74, null], "600 K": [-504, -308, -132, null], "900 K": [-558, -361, -175, null]}, "c": {"300 K": [-413, -221, -72, null], "600 K": [-502, -306, -129, null], "900 K": [-554, -357, -170, null]}}, "conductivity_over_relaxation_time_1e18_per_ohm_m_s": {"300 K": [0.052, 0.52, 5.0, null], "600 K": [0.051, 0.51, 5.0, null], "900 K": [0.05, 0.5, 4.9, null]}, "conductivity_over_relaxation_time_by_axis_1e18_per_ohm_m_s": {"a": {"300 K": [0.054, 0.53, 5.2, null], "600 K": [0.052, 0.52, 5.1, null], "900 K": [0.052, 0.51, 5.1, null]}, "c": {"300 K": [0.049, 0.49, 4.7, null], "600 K": [0.047, 0.47, 4.6, null], "900 K": [0.046, 0.46, 4.4, null]}}, "fermi_level_above_the_conduction_band_bottom_eV": {"300 K": [-0.06, 0.01, 0.14, null], "600 K": [-0.17, -0.05, 0.12, null], "900 K": [-0.31, -0.12, 0.1, null]}, "conductivity_mass_in_electron_masses": {"300 K": [0.54, 0.54, 0.56, null], "600 K": [0.56, 0.56, 0.57, null], "900 K": [0.57, 0.57, 0.58, null]}, "seebeck_mass_in_electron_masses": {"300 K": [0.53, 0.54, 0.54, null], "600 K": [0.54, 0.54, 0.55, null], "900 K": [0.54, 0.54, 0.55, null]}, "highest_power_factor_over_relaxation_time_1e10_W_per_m_K2_s": {"300 K": 3.1, "600 K": 8.5, "900 K": 15}, "doping_at_that_power_factor_per_cm3": {"300 K": 4e+19, "600 K": 1e+20, "900 K": 2e+20}, "seebeck_coefficient_at_that_power_factor_microvolt_per_K": {"300 K": -130, "600 K": -131, "900 K": -134}, "gap_of_these_bands_eV": 7.18}, "structure": {"cell": {"a": 5.584, "c": 7.15}, "sites": [["K", "2d", "1/3", "2/3", 0.1629], ["Na", "1a", 0, 0, 0], ["Na", "1b", 0, 0, 0.5], ["S", "2d", "1/3", "2/3", 0.7175], ["O", "2d", "1/3", "2/3", 0.5139], ["O", "6i", 0.1888, 0.8112, 0.7912]], "relaxed_in": "r²SCAN", "starting_structure": "a calculated one from the Materials Project"}, "ground_state": {"method": "r²SCAN", "program": "dft", "energy_above_hull_meV_per_atom": 34, "magnetic_order": "none"}, "notes_on_the_results": {"notes": ["The bands are r²SCAN's, corrected by a fit to HSE06's own levels at 51 k-points. Near the edges the fit misses a point that is left out of it by about 1 meV, on average.", "The bands have a gap of 7.18 eV, against a gap of 6.13 eV in r²SCAN with spin–orbit coupling.", "Within 0.3 eV of their bottom, the conduction bands have minima at Γ (one valley).", "A null Seebeck coefficient at one doping is where the Fermi level would lie over 0.5 eV beyond the gap, which wasn't calculated.", "The remaining notes are on the crystal's structure and ground state.", "Another structure of this formula, one from the Materials Project in space group P3m1, lies 20 meV per atom below the crystal."]}, "run_times": {"this_property": ["r²SCAN+SOC single point with band energies, 5 runs (14 atoms, 4×4×4 k-mesh): from 7 s (bands at 4 k-points) to 24 s (bands at 31 k-points) on 16 vCPUs (Intel Xeon), summing to 68 s.", "Gaussian-process model of a hybrid's correction to the bands, 3 runs: 1 to 2 s each on 4 vCPUs (AMD EPYC), summing to 4 s.", "HSE06+SOC single point with band energies, 2 runs (14 atoms, 18 k-points, light settings): 2.9 min (bands at 25 k-points) and 3.1 min (bands at 20 k-points) on 16 vCPUs (Intel Xeon).", "BoltzTraP2, band interpolation and Boltzmann transport (14 atoms, 7 bands, 71 irreducible k-points): 4 s on 4 vCPUs (AMD EPYC).", "BoltzTraP2, band interpolation and search for valleys (14 atoms, 7 bands, 71 irreducible k-points): 2 s on 4 vCPUs (AMD EPYC).", "Together these used 1.9 vCPU-hours."]}}